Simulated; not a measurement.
{"series": "A molecule breaks one of a surface atom's bonds (the etchant: H₂O; the proton's relay: none; the surface: amorphous Si₃N₄ with 4.3 NH₂ and 4.3 NH per nm²; the site: 3; the atom's end groups at first: (OH); the kind of bond: one to the solid; the earlier steps' gas: H₂O)", "what_changes": "the number of earlier steps on that atom", "about": "These values are gathered from the members' own records, and the series may have further members that aren't given here. A pair of members is compared in the methods that have both. The methods disagree on it if two put it in opposite orders, each by more than any stated margin, and it's otherwise too close to tell if one is within that margin. Signs are counted likewise. A percentage is null where the mean size is within the margin. Agreement between methods doesn't show that they're right.", "quantities": [{"quantity": "the barrier from the lowest earlier minimum on the surface to the saddle, in eV", "methods_and_checks": [{"for": ["0, (*N)₃Si(OH), bond to *N (a back bond)", "1, (*N)₂Si(OH)₂, bond to *N (a back bond)"], "about": "Plane-wave PAW DFT on slabs in VASP 6.6.1, with no zero-point terms. A learned potential proposed the structures, r²SCAN+rVV10 converged them, and any other method is a single point on those. Where 17 saddles from the same search were set against experiments, mostly for small molecules on silicon and metals, r²SCAN+rVV10's energy from the gas was off by 0.38 eV on average (70% of their mean size), and too low in 16. Against seven measured activation energies of eliminations from silanes, halodisilanes and germanes in the gas, r²SCAN+rVV10 with zero-point terms was off by 0.18 eV on average (8%), and missed our mark on the changes between like reactions (0.28 eV off, or about 100% of their mean size). On those molecules ωB97M-V (7%) and CCSD(T) (5%) met our marks. The highest step of one atom's removal didn't predict the measured activation energies of eight whole etches of Si and SiO₂, and missed our mark. Three of those, all by halogens or their atoms, had a stage for which no path to a stable product was found, and the other five were off by 0.8 eV on average (about 80%). These checks, and any counts of repeated searches, are from calculations in our DFT code, another code. The quickest 26 of 28 steps that were searched afresh in both codes had the same sort of outcome, though in one a search found only a part of the path. Their r²SCAN+rVV10 barriers and other energies differed by a mean 0.018 eV (under 2%), and by at most 0.05 eV but for two reaction energies (0.13 and 0.28 eV), whose searches probably found different products. The other 2 weren't compared. RPBE has no dispersion term, so can put a state that dispersion binds, as it does a large adsorbed molecule, far too high. The methods' agreement is therefore also counted without it."}, {"for": ["2, (*N)Si(OH)₃, bond to *N (a back bond)"], "about": "Plane-wave PAW DFT on slabs in VASP 6.6.1, with no zero-point terms. A learned potential proposed the structures, r²SCAN+rVV10 converged them, and any other method is a single point on those. Where 17 saddles from the same search were set against experiments, mostly for small molecules on silicon and metals, r²SCAN+rVV10's energy from the gas was off by 0.38 eV on average (70% of their mean size), and too low in 16. Against seven measured activation energies of eliminations from silanes, halodisilanes and germanes in the gas, r²SCAN+rVV10 with zero-point terms was off by 0.18 eV on average (8%), and missed our mark on the changes between like reactions (0.28 eV off, or about 100% of their mean size). On those molecules ωB97M-V (7%) and CCSD(T) (5%) met our marks. The highest step of one atom's removal didn't predict the measured activation energies of eight whole etches of Si and SiO₂, and missed our mark. Three of those, all by halogens or their atoms, had a stage for which no path to a stable product was found, and the other five were off by 0.8 eV on average (about 80%). These checks, and any counts of repeated searches, are from calculations in our DFT code, another code. The quickest 26 of 28 steps that were searched afresh in both codes had the same sort of outcome, though in one a search found only a part of the path. Their r²SCAN+rVV10 barriers and other energies differed by a mean 0.018 eV (under 2%), and by at most 0.05 eV but for two reaction energies (0.13 and 0.28 eV), whose searches probably found different products. The other 2 weren't compared. RPBE has no dispersion term, so can put a state that dispersion binds, as it does a large adsorbed molecule, far too high. The methods' agreement is therefore also counted without it. A value “on a cluster” is a hybrid's on the slab, corrected to the named method on a cluster that is cut from it, and so isn't independent of that hybrid's."}], "members": [{"member": "0, (*N)₃Si(OH), bond to *N (a back bond)", "note": "Its own record lists a doubt. A proton is held on the way by the surface's own N, so the surface helps this path as a base or a relay would. ", "r²SCAN+rVV10": 1.83, "HSE06-D3(BJ)": 1.94, "rev-vdW-DF2": 1.72, "RPBE": 1.91}, {"member": "1, (*N)₂Si(OH)₂, bond to *N (a back bond)", "note": "Its own record lists a doubt.", "r²SCAN+rVV10": 1.8, "HSE06-D3(BJ)": 1.87, "rev-vdW-DF2": 1.69, "RPBE": 1.9}, {"member": "2, (*N)Si(OH)₃, bond to *N (a back bond)", "note": "Its own record lists a doubt.", "r²SCAN+rVV10": 1.66, "CCSD(T) on a cluster": 1.89, "HSE06-D3(BJ)": 1.78, "rev-vdW-DF2": 1.61, "RPBE": 1.81, "ωB97M-V on a cluster": 1.82}], "agreement": {"margin": 0.03, "all methods but RPBE and CCSD(T) on a cluster and ωB97M-V on a cluster": {"on_each_member's_sign": {"agree": 3, "disagree": 0}, "on_each_pair's_order": {"agree": 2, "disagree": 0, "too_close_to_tell": 1}}, "all methods": {"on_each_member's_sign": {"agree": 3, "disagree": 0}, "on_each_pair's_order": {"agree": 2, "disagree": 0, "too_close_to_tell": 1}}, "HSE06-D3(BJ) against r²SCAN+rVV10": {"on_each_member's_sign": {"agree": 3, "disagree": 0}, "on_each_pair's_order": {"agree": 2, "disagree": 0, "too_close_to_tell": 1}, "mean_difference": 0.1, "mean_absolute_difference_as_percent_of_the_mean_size": 5.7, "mean_absolute_difference_in_changes_between_members_as_percent_of_their_mean_size": 29.4}, "rev-vdW-DF2 against r²SCAN+rVV10": {"on_each_member's_sign": {"agree": 3, "disagree": 0}, "on_each_pair's_order": {"agree": 2, "disagree": 0, "too_close_to_tell": 1}, "mean_difference": -0.09, "mean_absolute_difference_as_percent_of_the_mean_size": 5.1, "mean_absolute_difference_in_changes_between_members_as_percent_of_their_mean_size": 35.3}, "RPBE against r²SCAN+rVV10": {"on_each_member's_sign": {"agree": 3, "disagree": 0}, "on_each_pair's_order": {"agree": 2, "disagree": 0, "too_close_to_tell": 1}, "mean_difference": 0.11, "mean_absolute_difference_as_percent_of_the_mean_size": 6.2, "mean_absolute_difference_in_changes_between_members_as_percent_of_their_mean_size": 41.2}}}, {"quantity": "the largest rise on the whole way from the reactants to the products, any desorption included, in eV", "methods_and_checks": [{"for": ["0, (*N)₃Si(OH), bond to *N (a back bond)", "1, (*N)₂Si(OH)₂, bond to *N (a back bond)"], "about": "Plane-wave PAW DFT on slabs in VASP 6.6.1, with no zero-point terms. A learned potential proposed the structures, r²SCAN+rVV10 converged them, and any other method is a single point on those. Where 17 saddles from the same search were set against experiments, mostly for small molecules on silicon and metals, r²SCAN+rVV10's energy from the gas was off by 0.38 eV on average (70% of their mean size), and too low in 16. Against seven measured activation energies of eliminations from silanes, halodisilanes and germanes in the gas, r²SCAN+rVV10 with zero-point terms was off by 0.18 eV on average (8%), and missed our mark on the changes between like reactions (0.28 eV off, or about 100% of their mean size). On those molecules ωB97M-V (7%) and CCSD(T) (5%) met our marks. The highest step of one atom's removal didn't predict the measured activation energies of eight whole etches of Si and SiO₂, and missed our mark. Three of those, all by halogens or their atoms, had a stage for which no path to a stable product was found, and the other five were off by 0.8 eV on average (about 80%). These checks, and any counts of repeated searches, are from calculations in our DFT code, another code. The quickest 26 of 28 steps that were searched afresh in both codes had the same sort of outcome, though in one a search found only a part of the path. Their r²SCAN+rVV10 barriers and other energies differed by a mean 0.018 eV (under 2%), and by at most 0.05 eV but for two reaction energies (0.13 and 0.28 eV), whose searches probably found different products. The other 2 weren't compared. RPBE has no dispersion term, so can put a state that dispersion binds, as it does a large adsorbed molecule, far too high. The methods' agreement is therefore also counted without it."}, {"for": ["2, (*N)Si(OH)₃, bond to *N (a back bond)"], "about": "Plane-wave PAW DFT on slabs in VASP 6.6.1, with no zero-point terms. A learned potential proposed the structures, r²SCAN+rVV10 converged them, and any other method is a single point on those. Where 17 saddles from the same search were set against experiments, mostly for small molecules on silicon and metals, r²SCAN+rVV10's energy from the gas was off by 0.38 eV on average (70% of their mean size), and too low in 16. Against seven measured activation energies of eliminations from silanes, halodisilanes and germanes in the gas, r²SCAN+rVV10 with zero-point terms was off by 0.18 eV on average (8%), and missed our mark on the changes between like reactions (0.28 eV off, or about 100% of their mean size). On those molecules ωB97M-V (7%) and CCSD(T) (5%) met our marks. The highest step of one atom's removal didn't predict the measured activation energies of eight whole etches of Si and SiO₂, and missed our mark. Three of those, all by halogens or their atoms, had a stage for which no path to a stable product was found, and the other five were off by 0.8 eV on average (about 80%). These checks, and any counts of repeated searches, are from calculations in our DFT code, another code. The quickest 26 of 28 steps that were searched afresh in both codes had the same sort of outcome, though in one a search found only a part of the path. Their r²SCAN+rVV10 barriers and other energies differed by a mean 0.018 eV (under 2%), and by at most 0.05 eV but for two reaction energies (0.13 and 0.28 eV), whose searches probably found different products. The other 2 weren't compared. RPBE has no dispersion term, so can put a state that dispersion binds, as it does a large adsorbed molecule, far too high. The methods' agreement is therefore also counted without it. A value “on a cluster” is a hybrid's on the slab, corrected to the named method on a cluster that is cut from it, and so isn't independent of that hybrid's."}], "members": [{"member": "0, (*N)₃Si(OH), bond to *N (a back bond)", "note": "Its own record lists a doubt. A proton is held on the way by the surface's own N, so the surface helps this path as a base or a relay would. ", "r²SCAN+rVV10": 1.83, "HSE06-D3(BJ)": 1.94, "rev-vdW-DF2": 1.72, "RPBE": 1.91}, {"member": "1, (*N)₂Si(OH)₂, bond to *N (a back bond)", "note": "Its own record lists a doubt.", "r²SCAN+rVV10": 1.8, "HSE06-D3(BJ)": 1.87, "rev-vdW-DF2": 1.69, "RPBE": 1.9}, {"member": "2, (*N)Si(OH)₃, bond to *N (a back bond)", "note": "Its own record lists a doubt.", "r²SCAN+rVV10": 1.66, "CCSD(T) on a cluster": 1.89, "HSE06-D3(BJ)": 1.78, "rev-vdW-DF2": 1.61, "RPBE": 1.81, "ωB97M-V on a cluster": 1.82}], "agreement": {"margin": 0.03, "all methods but RPBE and CCSD(T) on a cluster and ωB97M-V on a cluster": {"on_each_member's_sign": {"agree": 3, "disagree": 0}, "on_each_pair's_order": {"agree": 2, "disagree": 0, "too_close_to_tell": 1}}, "all methods": {"on_each_member's_sign": {"agree": 3, "disagree": 0}, "on_each_pair's_order": {"agree": 2, "disagree": 0, "too_close_to_tell": 1}}, "HSE06-D3(BJ) against r²SCAN+rVV10": {"on_each_member's_sign": {"agree": 3, "disagree": 0}, "on_each_pair's_order": {"agree": 2, "disagree": 0, "too_close_to_tell": 1}, "mean_difference": 0.1, "mean_absolute_difference_as_percent_of_the_mean_size": 5.7, "mean_absolute_difference_in_changes_between_members_as_percent_of_their_mean_size": 29.4}, "rev-vdW-DF2 against r²SCAN+rVV10": {"on_each_member's_sign": {"agree": 3, "disagree": 0}, "on_each_pair's_order": {"agree": 2, "disagree": 0, "too_close_to_tell": 1}, "mean_difference": -0.09, "mean_absolute_difference_as_percent_of_the_mean_size": 5.1, "mean_absolute_difference_in_changes_between_members_as_percent_of_their_mean_size": 35.3}, "RPBE against r²SCAN+rVV10": {"on_each_member's_sign": {"agree": 3, "disagree": 0}, "on_each_pair's_order": {"agree": 2, "disagree": 0, "too_close_to_tell": 1}, "mean_difference": 0.11, "mean_absolute_difference_as_percent_of_the_mean_size": 6.2, "mean_absolute_difference_in_changes_between_members_as_percent_of_their_mean_size": 41.2}}}, {"quantity": "the saddle's energy from the gas, in eV", "methods_and_checks": [{"for": ["0, (*N)₃Si(OH), bond to *N (a back bond)", "1, (*N)₂Si(OH)₂, bond to *N (a back bond)"], "about": "Plane-wave PAW DFT on slabs in VASP 6.6.1, with no zero-point terms. A learned potential proposed the structures, r²SCAN+rVV10 converged them, and any other method is a single point on those. Where 17 saddles from the same search were set against experiments, mostly for small molecules on silicon and metals, r²SCAN+rVV10's energy from the gas was off by 0.38 eV on average (70% of their mean size), and too low in 16. Against seven measured activation energies of eliminations from silanes, halodisilanes and germanes in the gas, r²SCAN+rVV10 with zero-point terms was off by 0.18 eV on average (8%), and missed our mark on the changes between like reactions (0.28 eV off, or about 100% of their mean size). On those molecules ωB97M-V (7%) and CCSD(T) (5%) met our marks. The highest step of one atom's removal didn't predict the measured activation energies of eight whole etches of Si and SiO₂, and missed our mark. Three of those, all by halogens or their atoms, had a stage for which no path to a stable product was found, and the other five were off by 0.8 eV on average (about 80%). These checks, and any counts of repeated searches, are from calculations in our DFT code, another code. The quickest 26 of 28 steps that were searched afresh in both codes had the same sort of outcome, though in one a search found only a part of the path. Their r²SCAN+rVV10 barriers and other energies differed by a mean 0.018 eV (under 2%), and by at most 0.05 eV but for two reaction energies (0.13 and 0.28 eV), whose searches probably found different products. The other 2 weren't compared. RPBE has no dispersion term, so can put a state that dispersion binds, as it does a large adsorbed molecule, far too high. The methods' agreement is therefore also counted without it."}, {"for": ["2, (*N)Si(OH)₃, bond to *N (a back bond)"], "about": "Plane-wave PAW DFT on slabs in VASP 6.6.1, with no zero-point terms. A learned potential proposed the structures, r²SCAN+rVV10 converged them, and any other method is a single point on those. Where 17 saddles from the same search were set against experiments, mostly for small molecules on silicon and metals, r²SCAN+rVV10's energy from the gas was off by 0.38 eV on average (70% of their mean size), and too low in 16. Against seven measured activation energies of eliminations from silanes, halodisilanes and germanes in the gas, r²SCAN+rVV10 with zero-point terms was off by 0.18 eV on average (8%), and missed our mark on the changes between like reactions (0.28 eV off, or about 100% of their mean size). On those molecules ωB97M-V (7%) and CCSD(T) (5%) met our marks. The highest step of one atom's removal didn't predict the measured activation energies of eight whole etches of Si and SiO₂, and missed our mark. Three of those, all by halogens or their atoms, had a stage for which no path to a stable product was found, and the other five were off by 0.8 eV on average (about 80%). These checks, and any counts of repeated searches, are from calculations in our DFT code, another code. The quickest 26 of 28 steps that were searched afresh in both codes had the same sort of outcome, though in one a search found only a part of the path. Their r²SCAN+rVV10 barriers and other energies differed by a mean 0.018 eV (under 2%), and by at most 0.05 eV but for two reaction energies (0.13 and 0.28 eV), whose searches probably found different products. The other 2 weren't compared. RPBE has no dispersion term, so can put a state that dispersion binds, as it does a large adsorbed molecule, far too high. The methods' agreement is therefore also counted without it. A value “on a cluster” is a hybrid's on the slab, corrected to the named method on a cluster that is cut from it, and so isn't independent of that hybrid's."}], "members": [{"member": "0, (*N)₃Si(OH), bond to *N (a back bond)", "note": "Its own record lists a doubt. A proton is held on the way by the surface's own N, so the surface helps this path as a base or a relay would. ", "r²SCAN+rVV10": 1.17, "HSE06-D3(BJ)": 1.32, "rev-vdW-DF2": 1.12, "RPBE": 1.78}, {"member": "1, (*N)₂Si(OH)₂, bond to *N (a back bond)", "note": "Its own record lists a doubt.", "r²SCAN+rVV10": 1.19, "HSE06-D3(BJ)": 1.3, "rev-vdW-DF2": 1.15, "RPBE": 1.76}, {"member": "2, (*N)Si(OH)₃, bond to *N (a back bond)", "note": "Its own record lists a doubt.", "r²SCAN+rVV10": 1.06, "CCSD(T) on a cluster": 1.33, "HSE06-D3(BJ)": 1.2, "rev-vdW-DF2": 1.06, "RPBE": 1.6, "ωB97M-V on a cluster": 1.26}], "agreement": {"margin": 0.03, "all methods but RPBE and CCSD(T) on a cluster and ωB97M-V on a cluster": {"on_each_member's_sign": {"agree": 3, "disagree": 0}, "on_each_pair's_order": {"agree": 2, "disagree": 0, "too_close_to_tell": 1}}, "all methods": {"on_each_member's_sign": {"agree": 3, "disagree": 0}, "on_each_pair's_order": {"agree": 2, "disagree": 0, "too_close_to_tell": 1}}, "HSE06-D3(BJ) against r²SCAN+rVV10": {"on_each_member's_sign": {"agree": 3, "disagree": 0}, "on_each_pair's_order": {"agree": 2, "disagree": 0, "too_close_to_tell": 1}, "mean_difference": 0.133, "mean_absolute_difference_as_percent_of_the_mean_size": 11.7, "mean_absolute_difference_in_changes_between_members_as_percent_of_their_mean_size": 30.8}, "rev-vdW-DF2 against r²SCAN+rVV10": {"on_each_member's_sign": {"agree": 3, "disagree": 0}, "on_each_pair's_order": {"agree": 2, "disagree": 0, "too_close_to_tell": 1}, "mean_difference": -0.03, "mean_absolute_difference_as_percent_of_the_mean_size": 2.6, "mean_absolute_difference_in_changes_between_members_as_percent_of_their_mean_size": 38.5}, "RPBE against r²SCAN+rVV10": {"on_each_member's_sign": {"agree": 3, "disagree": 0}, "on_each_pair's_order": {"agree": 2, "disagree": 0, "too_close_to_tell": 1}, "mean_difference": 0.573, "mean_absolute_difference_as_percent_of_the_mean_size": 50.3, "mean_absolute_difference_in_changes_between_members_as_percent_of_their_mean_size": 53.8}}}, {"quantity": "the adsorption energy, in eV", "methods_and_checks": [{"for": ["0, (*N)₃Si(OH), bond to *N (a back bond)", "1, (*N)₂Si(OH)₂, bond to *N (a back bond)"], "about": "Plane-wave PAW DFT on slabs in VASP 6.6.1, with no zero-point terms. A learned potential proposed the structures, r²SCAN+rVV10 converged them, and any other method is a single point on those. Where 17 saddles from the same search were set against experiments, mostly for small molecules on silicon and metals, r²SCAN+rVV10's energy from the gas was off by 0.38 eV on average (70% of their mean size), and too low in 16. Against seven measured activation energies of eliminations from silanes, halodisilanes and germanes in the gas, r²SCAN+rVV10 with zero-point terms was off by 0.18 eV on average (8%), and missed our mark on the changes between like reactions (0.28 eV off, or about 100% of their mean size). On those molecules ωB97M-V (7%) and CCSD(T) (5%) met our marks. The highest step of one atom's removal didn't predict the measured activation energies of eight whole etches of Si and SiO₂, and missed our mark. Three of those, all by halogens or their atoms, had a stage for which no path to a stable product was found, and the other five were off by 0.8 eV on average (about 80%). These checks, and any counts of repeated searches, are from calculations in our DFT code, another code. The quickest 26 of 28 steps that were searched afresh in both codes had the same sort of outcome, though in one a search found only a part of the path. Their r²SCAN+rVV10 barriers and other energies differed by a mean 0.018 eV (under 2%), and by at most 0.05 eV but for two reaction energies (0.13 and 0.28 eV), whose searches probably found different products. The other 2 weren't compared. RPBE has no dispersion term, so can put a state that dispersion binds, as it does a large adsorbed molecule, far too high. The methods' agreement is therefore also counted without it."}, {"for": ["2, (*N)Si(OH)₃, bond to *N (a back bond)"], "about": "Plane-wave PAW DFT on slabs in VASP 6.6.1, with no zero-point terms. A learned potential proposed the structures, r²SCAN+rVV10 converged them, and any other method is a single point on those. Where 17 saddles from the same search were set against experiments, mostly for small molecules on silicon and metals, r²SCAN+rVV10's energy from the gas was off by 0.38 eV on average (70% of their mean size), and too low in 16. Against seven measured activation energies of eliminations from silanes, halodisilanes and germanes in the gas, r²SCAN+rVV10 with zero-point terms was off by 0.18 eV on average (8%), and missed our mark on the changes between like reactions (0.28 eV off, or about 100% of their mean size). On those molecules ωB97M-V (7%) and CCSD(T) (5%) met our marks. The highest step of one atom's removal didn't predict the measured activation energies of eight whole etches of Si and SiO₂, and missed our mark. Three of those, all by halogens or their atoms, had a stage for which no path to a stable product was found, and the other five were off by 0.8 eV on average (about 80%). These checks, and any counts of repeated searches, are from calculations in our DFT code, another code. The quickest 26 of 28 steps that were searched afresh in both codes had the same sort of outcome, though in one a search found only a part of the path. Their r²SCAN+rVV10 barriers and other energies differed by a mean 0.018 eV (under 2%), and by at most 0.05 eV but for two reaction energies (0.13 and 0.28 eV), whose searches probably found different products. The other 2 weren't compared. RPBE has no dispersion term, so can put a state that dispersion binds, as it does a large adsorbed molecule, far too high. The methods' agreement is therefore also counted without it. A value “on a cluster” is a hybrid's on the slab, corrected to the named method on a cluster that is cut from it, and so isn't independent of that hybrid's."}], "members": [{"member": "0, (*N)₃Si(OH), bond to *N (a back bond)", "note": "Its own record lists a doubt.", "r²SCAN+rVV10": -0.66, "HSE06-D3(BJ)": -0.61, "rev-vdW-DF2": -0.6, "RPBE": -0.13}, {"member": "1, (*N)₂Si(OH)₂, bond to *N (a back bond)", "note": "Its own record lists a doubt.", "r²SCAN+rVV10": -0.61, "HSE06-D3(BJ)": -0.57, "rev-vdW-DF2": -0.54, "RPBE": -0.15}, {"member": "2, (*N)Si(OH)₃, bond to *N (a back bond)", "note": "Its own record lists a doubt.", "r²SCAN+rVV10": -0.59, "CCSD(T) on a cluster": -0.56, "HSE06-D3(BJ)": -0.58, "rev-vdW-DF2": -0.55, "RPBE": -0.21, "ωB97M-V on a cluster": -0.56}], "agreement": {"margin": 0.03, "all methods but RPBE and CCSD(T) on a cluster and ωB97M-V on a cluster": {"on_each_member's_sign": {"agree": 3, "disagree": 0}, "on_each_pair's_order": {"agree": 1, "disagree": 0, "too_close_to_tell": 2}}, "all methods": {"on_each_member's_sign": {"agree": 3, "disagree": 0}, "on_each_pair's_order": {"agree": 0, "disagree": 1, "too_close_to_tell": 2}}, "HSE06-D3(BJ) against r²SCAN+rVV10": {"on_each_member's_sign": {"agree": 3, "disagree": 0}, "on_each_pair's_order": {"agree": 1, "disagree": 0, "too_close_to_tell": 2}, "mean_difference": 0.0333, "mean_absolute_difference_as_percent_of_the_mean_size": 5.4, "mean_absolute_difference_in_changes_between_members_as_percent_of_their_mean_size": 57.1}, "rev-vdW-DF2 against r²SCAN+rVV10": {"on_each_member's_sign": {"agree": 3, "disagree": 0}, "on_each_pair's_order": {"agree": 2, "disagree": 0, "too_close_to_tell": 1}, "mean_difference": 0.0567, "mean_absolute_difference_as_percent_of_the_mean_size": 9.1, "mean_absolute_difference_in_changes_between_members_as_percent_of_their_mean_size": 42.9}, "RPBE against r²SCAN+rVV10": {"on_each_member's_sign": {"agree": 3, "disagree": 0}, "on_each_pair's_order": {"agree": 0, "disagree": 1, "too_close_to_tell": 2}, "mean_difference": 0.457, "mean_absolute_difference_as_percent_of_the_mean_size": 73.7, "mean_absolute_difference_in_changes_between_members_as_percent_of_their_mean_size": 214.3}}}, {"quantity": "the reaction energy, in eV", "methods_and_checks": [{"for": ["0, (*N)₃Si(OH), bond to *N (a back bond)", "1, (*N)₂Si(OH)₂, bond to *N (a back bond)"], "about": "Plane-wave PAW DFT on slabs in VASP 6.6.1, with no zero-point terms. A learned potential proposed the structures, r²SCAN+rVV10 converged them, and any other method is a single point on those. Where 17 saddles from the same search were set against experiments, mostly for small molecules on silicon and metals, r²SCAN+rVV10's energy from the gas was off by 0.38 eV on average (70% of their mean size), and too low in 16. Against seven measured activation energies of eliminations from silanes, halodisilanes and germanes in the gas, r²SCAN+rVV10 with zero-point terms was off by 0.18 eV on average (8%), and missed our mark on the changes between like reactions (0.28 eV off, or about 100% of their mean size). On those molecules ωB97M-V (7%) and CCSD(T) (5%) met our marks. The highest step of one atom's removal didn't predict the measured activation energies of eight whole etches of Si and SiO₂, and missed our mark. Three of those, all by halogens or their atoms, had a stage for which no path to a stable product was found, and the other five were off by 0.8 eV on average (about 80%). These checks, and any counts of repeated searches, are from calculations in our DFT code, another code. The quickest 26 of 28 steps that were searched afresh in both codes had the same sort of outcome, though in one a search found only a part of the path. Their r²SCAN+rVV10 barriers and other energies differed by a mean 0.018 eV (under 2%), and by at most 0.05 eV but for two reaction energies (0.13 and 0.28 eV), whose searches probably found different products. The other 2 weren't compared. RPBE has no dispersion term, so can put a state that dispersion binds, as it does a large adsorbed molecule, far too high. The methods' agreement is therefore also counted without it."}, {"for": ["2, (*N)Si(OH)₃, bond to *N (a back bond)"], "about": "Plane-wave PAW DFT on slabs in VASP 6.6.1, with no zero-point terms. A learned potential proposed the structures, r²SCAN+rVV10 converged them, and any other method is a single point on those. Where 17 saddles from the same search were set against experiments, mostly for small molecules on silicon and metals, r²SCAN+rVV10's energy from the gas was off by 0.38 eV on average (70% of their mean size), and too low in 16. Against seven measured activation energies of eliminations from silanes, halodisilanes and germanes in the gas, r²SCAN+rVV10 with zero-point terms was off by 0.18 eV on average (8%), and missed our mark on the changes between like reactions (0.28 eV off, or about 100% of their mean size). On those molecules ωB97M-V (7%) and CCSD(T) (5%) met our marks. The highest step of one atom's removal didn't predict the measured activation energies of eight whole etches of Si and SiO₂, and missed our mark. Three of those, all by halogens or their atoms, had a stage for which no path to a stable product was found, and the other five were off by 0.8 eV on average (about 80%). These checks, and any counts of repeated searches, are from calculations in our DFT code, another code. The quickest 26 of 28 steps that were searched afresh in both codes had the same sort of outcome, though in one a search found only a part of the path. Their r²SCAN+rVV10 barriers and other energies differed by a mean 0.018 eV (under 2%), and by at most 0.05 eV but for two reaction energies (0.13 and 0.28 eV), whose searches probably found different products. The other 2 weren't compared. RPBE has no dispersion term, so can put a state that dispersion binds, as it does a large adsorbed molecule, far too high. The methods' agreement is therefore also counted without it. A value “on a cluster” is a hybrid's on the slab, corrected to the named method on a cluster that is cut from it, and so isn't independent of that hybrid's."}], "members": [{"member": "0, (*N)₃Si(OH), bond to *N (a back bond)", "note": "Its own record lists a doubt. It's to the lowest product found. The path's own is -0.72 eV in r²SCAN+rVV10.", "r²SCAN+rVV10": -0.81, "HSE06-D3(BJ)": -0.68, "rev-vdW-DF2": -0.64, "RPBE": -0.08}, {"member": "1, (*N)₂Si(OH)₂, bond to *N (a back bond)", "note": "Its own record lists a doubt. It's to the lowest product found, which is at another bond or site than the path. The path's own is +0.05 eV in r²SCAN+rVV10.", "r²SCAN+rVV10": -1.3, "HSE06-D3(BJ)": -1.15, "rev-vdW-DF2": -1.15, "RPBE": -0.86}, {"member": "2, (*N)Si(OH)₃, bond to *N (a back bond)", "note": "Its own record lists a doubt.", "r²SCAN+rVV10": 0.04, "CCSD(T) on a cluster": 0.11, "HSE06-D3(BJ)": 0.15, "rev-vdW-DF2": 0.07, "RPBE": -0.84, "ωB97M-V on a cluster": 0.11}], "agreement": {"margin": 0.03, "all methods but RPBE and CCSD(T) on a cluster and ωB97M-V on a cluster": {"on_each_member's_sign": {"agree": 3, "disagree": 0}, "on_each_pair's_order": {"agree": 3, "disagree": 0}}, "all methods": {"on_each_member's_sign": {"agree": 2, "disagree": 1}, "on_each_pair's_order": {"agree": 1, "disagree": 1, "too_close_to_tell": 1}}, "HSE06-D3(BJ) against r²SCAN+rVV10": {"on_each_member's_sign": {"agree": 3, "disagree": 0}, "on_each_pair's_order": {"agree": 3, "disagree": 0}, "mean_difference": 0.13, "mean_absolute_difference_as_percent_of_the_mean_size": 18.1, "mean_absolute_difference_in_changes_between_members_as_percent_of_their_mean_size": 3.0}, "rev-vdW-DF2 against r²SCAN+rVV10": {"on_each_member's_sign": {"agree": 3, "disagree": 0}, "on_each_pair's_order": {"agree": 3, "disagree": 0}, "mean_difference": 0.117, "mean_absolute_difference_as_percent_of_the_mean_size": 16.3, "mean_absolute_difference_in_changes_between_members_as_percent_of_their_mean_size": 10.4}, "RPBE against r²SCAN+rVV10": {"on_each_member's_sign": {"agree": 2, "disagree": 1}, "on_each_pair's_order": {"agree": 1, "disagree": 1, "too_close_to_tell": 1}, "mean_difference": 0.0967, "mean_absolute_difference_as_percent_of_the_mean_size": 95.3, "mean_absolute_difference_in_changes_between_members_as_percent_of_their_mean_size": 120.1}}}]}